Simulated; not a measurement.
{"formula": "C8H10N4NiO6", "space_group": "P2_1/c", "property": "effective masses", "method": {"name": "r²SCAN+rVV10 without spin–orbit coupling or phonons, as the bare bands' conductivity masses, averaged over each edge's carriers at 300 K", "program": "The DFT code and BoltzTraP2 26.3.1"}, "notes": ["A carrier's mass is the harmonic mean over directions.", "The distance to the next band is the least at one k-point, among the states within 0.1 eV of the edge.", "The moments are held in their order, which a real crystal may have lost at 300 K. Another order, even of nearly the same energy, can halve or double a heavy mass.", "Values are capped at 50 mₑ. A heavier mass is only rough, and the interpolation's noise can make it far too light.", "Coordinates of k are in the reciprocal axes of the conventional cell.", "The remaining notes are on the crystal's structure and ground state.", "Without a U, the gap in r²SCAN+rVV10 of a compound with moments on an open d shell can be several times too narrow.", "r²SCAN+rVV10 can choose the wrong magnetic order, or give one to a crystal that really has none."], "caution": "Some of these results are doubtful; see the notes after them.", "structure": {"cell": {"a": 6.392, "b": 12.253, "c": 6.97, "beta": 97.65}, "sites": [["Ni", "2a", 0, 0, 0], ["C", "4e", 0.0272, 0.2314, 0.982], ["C", "4e", 0.1849, 0.7039, 0.6139], ["C", "4e", 0.3518, 0.7358, 0.2029], ["C", "4e", 0.4346, 0.5898, 0.7096], ["O", "4e", 0.0875, 0.1703, 0.5014], ["O", "4e", 0.1049, 0.5134, 0.2294], ["O", "4e", 0.143, 0.1514, 0.0432], ["N", "4e", 0.2405, 0.5951, 0.6198], ["N", "4e", 0.4935, 0.1908, 0.7384], ["H", "4e", 0.027, 0.5715, 0.1512], ["H", "4e", 0.0799, 0.0545, 0.6565], ["H", "4e", 0.3696, 0.6498, 0.2304], ["H", "4e", 0.3493, 0.2067, 0.6602], ["H", "4e", 0.4695, 0.0178, 0.7637]], "relaxed_in": "r²SCAN+rVV10", "starting_structure": "a measured one from the Crystallography Open Database"}, "values": {"electron_mass_mₑ": 39, "electron_masses_by_direction_mₑ": {"along c": 13, "along b": "over 50", "normal to the bc plane": "over 50"}, "electron_density_of_states_mass_mₑ": 16, "effective_density_of_conduction_states_at_300_K_per_cm3": 1.6e+21, "conduction_bottom_at": "zone-boundary point k = (0, 0.5, 0)", "distance_to_the_next_conduction_band_of_its_spin_eV": 0.08, "hole_mass_mₑ": "over 50", "hole_masses_by_direction_mₑ": {"at 18° from the normal to the bc plane": "over 50", "at 18° from c": "over 50", "along b": "over 50"}, "hole_density_of_states_mass_mₑ": 21, "effective_density_of_valence_states_at_300_K_per_cm3": 2.5e+21, "valence_top_at": "Γ", "distance_to_the_next_valence_band_of_its_spin_eV": 0.24}, "ground_state": {"method": "r²SCAN+rVV10", "program": "dft", "energy_above_hull_meV_per_atom": 123, "magnetic_order": "antiferromagnetic", "kind_of_order_is_decided_in_this_method": false}, "notes_on_the_results": {"notes": ["The conduction band comes within 0.02 eV of its bottom at Γ too.", "Electrons, whose edge lies at the zone-boundary point k = (0, 0.5, 0): 13.3 mₑ along c, 890 along b and over 1000 normal to the bc plane, with a harmonic mean of 38.8. Their band comes within 0.02 eV of that edge at Γ, where the gap counts as direct. Their density-of-states mass, with all bands and valleys, is 16.0 mₑ. At the edge's own wavevector, the next band of its spin lies 0.20 eV higher. Among the states within 0.1 eV of the edge, that vertical distance falls to about 0.08 eV.", "Holes, whose edge lies at Γ: 140 mₑ at 18° from the normal to the bc plane, 350 at 18° from c and 810 along b, with a harmonic mean of 270. Their density-of-states mass, with all bands and valleys, is 21.4 mₑ. At the edge's own wavevector, the next band of its spin lies 0.26 eV lower. Among the states within 0.1 eV of the edge, that vertical distance falls to about 0.24 eV.", "HSE06 puts the conduction bottom at zone-boundary point k = (0.5, 0, 0), so the electrons' masses may differ from these.", "The remaining notes are on the crystal's structure and ground state.", "Its volume ends 6% smaller than in the measured structure from which it began. The calculation leaves out thermal and zero-point expansion.", "The magnetic order is undecided, since the lowest states are too close to rank with confidence.", "The gap depends on the order: in r²SCAN+rVV10 and on the same k-points, another state, with a net moment of 2.0 μB per formula unit, has a gap that is 0.10 eV narrower."], "on_the_method": {"known_error": "We have no test on magnets or on crystals of molecules or on bands as narrow as its electrons' and holes', whose masses depend strongly on the functional, and whose real carriers often hop as small polarons."}}, "run_times": {"this_property": ["r²SCAN+rVV10 single point with band energies, 5 runs (58 atoms, 72 k-points, spin-polarised): from 42 s (bands at 1 k-point) to 4.2 min (bands at 320 k-points) on 16 vCPUs, summing to 9.4 min.", "BoltzTraP2, band interpolation and Boltzmann transport (58 atoms, 22 bands, 92 irreducible k-points): 5 s on 4 vCPUs (AMD EPYC).", "Together these used 2.5 vCPU-hours."]}}